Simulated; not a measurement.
{"formula": "C15H17ClO", "space_group": "P2_1", "property": "relaxed structure and formation energy", "method": {"name": "r²SCAN+rVV10", "program": "dft", "known_error": "On molecular and organic crystals with hydrogen in our tests, none with a Hubbard U, it put 14 formation energies 0.1 eV per atom below their measured enthalpies, and made volumes 5% too small, on average. Its competing phases and elements may have used any of our builds. Put on one zero, their energies agreed within 0.13 meV per atom in nine of ten, but about one magnetic run in fifty ended in another state."}, "notes": ["The hull is built from a list of measured and predicted phases of these elements, in the same method. Most of those were relaxed by a learned potential and then loosely by DFT, which in a few left the potential's cell as it was.", "The formation energy leaves out zero-point energy, which matters with so much hydrogen.", "The cohesive energy is relative to free atoms, and not to free molecules.", "An organic compound can lie far above the hull and still keep, since its bonds change only over high barriers.", "The groups are judged by their atoms' distances, and leave out bonds to metals.", "A label such as C1 counts that element's sites, in the structure's order.", "The formation energy is relative to graphite, H₂ molecules, O₂ molecules and Cl₂ molecules.", "Our list of phases has no other structure of this formula, so none was compared.", "In a crystal of molecules, the gap in r²SCAN+rVV10 was typically 35 to 45% narrower than by G₀W₀ in our tests."], "structure": {"cell": {"a": 7.318, "b": 9.985, "c": 8.58, "beta": 100.9}, "sites": [["C", "2a", 0.0196, 0.003, 0.2811], ["C", "2a", 0.0313, 0.0877, 0.5617], ["C", "2a", 0.0532, 0.1229, 0.3952], ["C", "2a", 0.1234, 0.6476, 0.2255], ["C", "2a", 0.1436, 0.6222, 0.3826], ["C", "2a", 0.1815, 0.4549, 0.7627], ["C", "2a", 0.2113, 0.773, 0.0041], ["C", "2a", 0.2621, 0.685, 0.1327], ["C", "2a", 0.2669, 0.404, 0.623], ["C", "2a", 0.3201, 0.6351, 0.5033], ["C", "2a", 0.3362, 0.8097, 0.9086], ["C", "2a", 0.4038, 0.5, 0.5669], ["C", "2a", 0.4338, 0.163, 0.9377], ["C", "2a", 0.4421, 0.631, 0.16], ["C", "2a", 0.4871, 0.2531, 0.0609], ["H", "2a", -0.0185, 0.6443, 0.1589], ["H", "2a", 0.035, 0.707, 0.6534], ["H", "2a", 0.0688, 0.0316, 0.1728], ["H", "2a", 0.1087, 0.9204, 0.3345], ["H", "2a", 0.0714, 0.814, 0.9792], ["H", "2a", 0.1984, 0.1532, 0.4063], ["H", "2a", 0.1556, 0.378, 0.523], ["H", "2a", 0.1846, 0.3741, 0.8493], ["H", "2a", 0.2688, 0.5345, 0.8255], ["H", "2a", 0.2912, 0.6943, 0.6033], ["H", "2a", 0.2974, 0.1174, 0.9172], ["H", "2a", 0.2955, 0.8793, 0.8115], ["H", "2a", 0.3408, 0.3103, 0.6574], ["H", "2a", 0.4236, 0.6918, 0.4539], ["H", "2a", 0.4643, 0.4505, 0.4746], ["H", "2a", 0.4852, 0.5601, 0.2551], ["H", "2a", 0.4805, 0.0199, 0.3343], ["O", "2a", 0.1607, 0.032, 0.6498], ["Cl", "2a", 0.3287, 0.2941, 0.1809]], "relaxed_in": "r²SCAN+rVV10", "before_relaxation": {"source": "a measured one from the Crystallography Open Database", "space_group": "P2_1", "cell": {"a": 7.474, "b": 10.545, "c": 8.568, "beta": 100.22}, "sites": [["C", "2a", 0.017, 0, 0.2968], ["C", "2a", 0.0234, 0.0808, 0.5745], ["C", "2a", 0.0529, 0.1113, 0.4086], ["C", "2a", 0.1343, 0.6443, 0.217], ["C", "2a", 0.1481, 0.6203, 0.3722], ["C", "2a", 0.181, 0.4612, 0.7527], ["C", "2a", 0.2295, 0.7723, 0.0043], ["C", "2a", 0.2739, 0.6849, 0.1259], ["C", "2a", 0.2758, 0.4164, 0.6187], ["C", "2a", 0.3171, 0.6366, 0.4945], ["C", "2a", 0.3541, 0.8097, 0.9108], ["C", "2a", 0.4037, 0.5115, 0.5615], ["C", "2a", 0.427, 0.1679, 0.9427], ["C", "2a", 0.4481, 0.6332, 0.1511], ["C", "2a", 0.4759, 0.2559, 0.0603], ["H", "2a", 0.0185, 0.6336, 0.1575], ["H", "2a", 0.0265, 0.6807, 0.6331], ["H", "2a", 0.0654, 0.0199, 0.2018], ["H", "2a", 0.0842, 0.9276, 0.3466], ["H", "2a", 0.1131, 0.8068, 0.9848], ["H", "2a", 0.1774, 0.1393, 0.4133], ["H", "2a", 0.1833, 0.3929, 0.5291], ["H", "2a", 0.1873, 0.3936, 0.8303], ["H", "2a", 0.248, 0.5328, 0.8047], ["H", "2a", 0.2877, 0.6869, 0.5813], ["H", "2a", 0.3115, 0.132, 0.9262], ["H", "2a", 0.3233, 0.8696, 0.8308], ["H", "2a", 0.3447, 0.3405, 0.6538], ["H", "2a", 0.4057, 0.6837, 0.4475], ["H", "2a", 0.459, 0.4711, 0.4801], ["H", "2a", 0.481, 0.5745, 0.2321], ["H", "2a", 0.4996, 0.0311, 0.3505], ["O", "2a", 0.1429, 0.0256, 0.6633], ["Cl", "2a", 0.3169, 0.2992, 0.1778]]}}, "values": {"formation_energy_eV_per_atom": -0.119, "energy_above_hull_meV_per_atom": 156, "cohesive_energy_eV_per_atom": 4.81, "band_gap_eV": 2.94, "gap_is_direct": true, "least_direct_gap_eV": 2.94, "density_g_per_cm3": 1.34, "volume_Å3_per_atom": 9.05, "magnetic_order": "none", "covalent_groups_of_non_metals_per_formula_unit": {"C15H17ClO": 1}, "dimensions_of_bonding": 0, "is_polar": true, "nearest_neighbours_Å": {"C–H": 1.08, "C–O": 1.23, "C–C": 1.35, "C–Cl": 1.74}, "neighbours": {"C1, C3, C6, C9, C10 and C12": "2 H at 1.09 to 1.10 Å (105 to 108° apart) and 2 C at 1.50 to 1.54 Å (C–C–C 113 to 116°)", "C2": "1 O at 1.23 Å and 2 C at 1.49 and 1.51 Å", "C4, C7, C11, C13 and C14": "1 H at 1.08 to 1.09 Å and 2 C at 1.35 to 1.45 Å (C–C–C 118 to 130°)", "C5": "3 C (1 at 1.35, 1 at 1.49 and 1 at 1.50 Å)", "C8": "3 C (2 at 1.40 and 1 at 1.45 Å)", "C15": "2 C at 1.39 Å (122° apart) and 1 Cl at 1.74 Å", "H1, H2, H3, H4, H5, H6, H7, H8, H9, H10, H11, H12, H13, H14, H15, H16 and H17": "1 C at 1.08 to 1.10 Å", "O": "1 C at 1.23 Å", "Cl": "1 C at 1.74 Å"}, "lowest_mixture_of_other_formulas": [{"formula": "CH4", "space_group": "I-43m", "share_of_atoms": 0.515, "formation_energy_eV_per_atom": -0.258, "structure_is_from": "the Materials Project"}, {"formula": "C", "share_of_atoms": 0.338}, {"formula": "(H3O)Cl", "space_group": "R3m", "share_of_atoms": 0.147, "formation_energy_eV_per_atom": -0.969, "structure_is_from": "the Materials Project"}], "energy_above_that_mixture_meV_per_atom": 156}, "measured": ["Measured at 288 K: a = 7.474 Å, b = 10.545 Å, c = 8.568 Å and β = 100.22° (Acta Crystallographica E, 2004; COD 2204245). The relaxed volume is 7.4% smaller. In the measured cell, the relaxed fractional coordinates put every atom but H within 0.21 Å of its measured place, and every H within 0.34 Å. A measured place of H is often rough, above all where it was found with X-rays, which hardly see H and put it too near the atom that it is bonded to."], "notes_on_the_results": {"notes": ["DFT reaches this structure both by itself and after a learned potential has taken the relaxation's first steps. No distortion of lower symmetry was looked for, except any that an order of spins or orbitals brings, so the crystal may be unstable against one.", "Its volume ends 7% smaller than in the measured structure from which it began. The calculation leaves out thermal and zero-point expansion.", "The strongest bonds, judged by their lengths, form separate C₁₅H₁₇OCl groups, and the shortest contact between those is H–H at 2.04 Å. Between atoms other than H it is C–O at 3.15 Å.", "No moments survive from a start with parallel spins.", "The band gap is direct, at the zone-boundary point k = (0.5, 0, −0.5). Here k is in the reciprocal axes of the conventional cell."]}, "run_times": {"relaxation_and_ground_state": ["The learned potential PET-MAD, first guess at the structure, which DFT may not use (68 atoms): 71 s on 4 vCPUs (AMD EPYC).", "r²SCAN+rVV10 single point, 2 runs (68 atoms, 16 k-points, spin-polarised): 18 to 20 s each on 16 vCPUs (AMD EPYC).", "r²SCAN+rVV10 relaxation, 4 runs (68 atoms): from 19 s (12 k-points, 7 steps) to 40 s (16 k-points, 13 steps) on 16 vCPUs (AMD EPYC), summing to 1.9 min.", "r²SCAN+rVV10 single point with band energies, 2 runs (68 atoms, 16 k-points): 20 s (bands at 22 k-points) and 38 s (bands at 69 k-points) on 16 vCPUs (AMD EPYC).", "Together these used 62 vCPU-minutes."]}}